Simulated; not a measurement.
{"fragment": "SiHCl", "formula": "SiHCl", "face": "Mo(111)", "about": "Part of a network of reactions for the thermal atomic layer deposition of Mo on itself. The slab was cut from the crystal at rev-vdW-DF2's lattice (a = 3.149 Å), and is 9.7 Å thick, with its lowest 50% of atoms held. In rev-vdW-DF2 its surface energy is 8% above that of the lowest face that was tried, (110). In rev-vdW-DF2's tests of this slab with Cl, CO and an adatom, a finer k-mesh than the energies' moved an energy of adsorption by up to 0.03 eV (1.5%), a wider cell (where the site was the same) by 0.010 eV (0.6%), and more held layers by 0.06 eV (3.7%), where the percentages are of those energies' mean size.", "method": "Plane-wave PAW DFT. rev-vdW-DF2 made the structures and vibrations, from starts that learned potentials proposed, and r²SCAN+rVV10, optB88-vdW and RPBE are single points on those structures. optB88-vdW is close kin to rev-vdW-DF2, so their agreement shows little, and RPBE has no dispersion, so it binds large fragments too weakly. A star marks what is adsorbed. Each fragment is alone in its cell on a clean face, where a film that grows is crowded and rough. Energies are electronic, with no zero-point energy unless they say so. The slab is Mo84, with its lowest 42 atoms held, in a cell of 1.20 nm² by 25 Å, with a dipole correction. Its k-mesh is 2×2 shifted for structures and 3×3 shifted for energies, which are extrapolated from a Gaussian smearing of 0.2 eV. Each energy had a search for lower electronic states. rev-vdW-DF2's also tested for a magnet, and the other methods have spin only where it found one. Free molecules and solids were relaxed in rev-vdW-DF2 too, in cells and meshes of their own, and each method has one cutoff for them and the slab. Atoms count as bonded within 1.22 times the sum of their covalent radii plus 0.1 Å, and hollows of different stacking aren't told apart. Wavenumbers are with the slab held still, so by the reduced mass the stretch of a bond to one of its atoms is too low, by up to about half where that atom is much the lighter.", "search": "The learned potential PET-MAD relaxed 40 starts, which were made by docking it at random sites. It then tried 16 changes to the lowest. Another learned potential relaxed 96 more starts. DFT relaxed 3 of the proposed structures.", "known_errors": ["Against 9 binding energies of H, O and small molecules on Ru, Rh and Ir, derived from measurements, the mean absolute error was 0.33 eV (29% of the mean size) in rev-vdW-DF2, 0.49 (43%) in r²SCAN+rVV10, 0.33 (29%) in optB88-vdW and 0.29 (25%) in RPBE. In rev-vdW-DF2, all of them were too strong. RPBE's error is mostly that of NH₃ and two alkanes, which it binds too weakly or not at all. In rev-vdW-DF2, 7 differences between them of over 0.2 eV (0.61 on average) were 25% off, and 100% had the right sign. So rev-vdW-DF2 missed our pass mark (0.2 eV and 25%, with differences under 50% off and 85% right in sign). Trends between faces are barely tested. No measured case had a halogen, a precursor or a large ligand, or was on Mo or a compound.", "A random 75 early fragments were searched again, about three times as hard and from another seed. In rev-vdW-DF2 that found a state over 0.1 eV lower (3% of a mean formation energy) in 6 of them, by at most 0.8 eV. The larger ones among them had had about 50 to 65 starts on PET-MAD, where later ones have 112."], "first_starts_that_became_something_else_on_PET-MAD": {"Cl* + H* + Si*": 16, "SiH* + Cl*": 15, "SiCl* + H*": 2}, "outcome": "No minimum was found in which it stays whole. In rev-vdW-DF2 the lowest of its starts relaxed to SiH* + Cl*.", "run_times": ["a search for a fragment's poses with the learned potential PET-MAD (87 atoms): 172 s on 16 vCPUs (AMD EPYC).", "relaxations with a learned potential, and not DFT (87 atoms): 20 s on one shared H100.", "rev-vdW-DF2 relaxation of a slab, 4 runs (84 to 87 atoms): 71 to 284 s each on 16 vCPUs (AMD EPYC, Intel Xeon).", "rev-vdW-DF2 single point on a slab, with a search for lower electronic states, 2 runs (84 atoms): 55 to 929 s each on 16 vCPUs (AMD EPYC, Intel Xeon).", "r²SCAN+rVV10 single point on a slab, with a search for lower electronic states (84 atoms): 183 s on 16 vCPUs (AMD EPYC).", "optB88-vdW single point on a slab, with a search for lower electronic states (84 atoms): 81 s on 16 vCPUs (Intel Xeon).", "RPBE single point on a slab, with a search for lower electronic states (84 atoms): 168 s on 16 vCPUs (Intel Xeon)."]}